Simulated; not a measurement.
{"formula": "Rb3PaSe8", "space_group": "I-42m", "property": "refractive index and optical absorption", "method": {"name": "r²SCAN+rVV10 by independent particles, moved to HSE06's gap, without excitons, local fields, phonons or spin–orbit coupling", "program": "dft", "known_error": "In our tests on 54 crystals with direct gaps over 1.2 eV, it missed the refractive index measured below the gap by 3% on average, while Abbe numbers were about a quarter too high, and absorption near the edge was often only half the measured."}, "notes": ["The onsets share the error of HSE06's gap. In our three tests on gaps that end in an empty f level, HSE06 without spin–orbit coupling lay 0 to 1.1 eV above the measured optical gap.", "Coordinates of k are in the reciprocal axes of the conventional cell.", "The remaining notes are on the crystal's structure and ground state.", "Few compounds of Pa have been made, so a missing competing phase is likelier than usual.", "The gap in r²SCAN+rVV10 is typically 20 to 30% too narrow, by our tests.", "With spin–orbit coupling a gap in r²SCAN+rVV10 is usually too narrow, so it needn't be nearer the real one than the gap without."], "caution": "Some of these results are doubtful; see the notes after them.", "structure": {"cell": {"a": 8.884, "c": 10.014}, "sites": [["Rb", "2a", 0, 0, 0], ["Rb", "4d", 0, 0.5, 0.25], ["Pa", "2b", 0, 0, 0.5], ["Se", "8i", 0.1427, 0.1427, 0.2827], ["Se", "8i", 0.2277, 0.2277, 0.4951]], "relaxed_in": "r²SCAN+rVV10", "starting_structure": "a calculated one from the Alexandria database"}, "values": {"refractive_index_at_long_wavelengths": 2.34, "electronic_permittivity": 5.46, "refractive_index_at_589_nm": 2.66, "refractive_index_at_589_nm_by_polarisation": {"across c": 2.52, "along c": 2.92}, "birefringence_at_long_wavelengths": 0.354, "birefringence_at_589_nm": 0.4, "abbe_number": null, "onset_of_direct_absorption_at_1_per_μm_eV": 2.28, "onset_above_band_gap_eV": 0.07, "onset_of_direct_absorption_at_10_per_μm_eV": 2.42, "direct_absorption_at_589_nm_per_μm": 0, "efficiency_of_an_ideal_solar_cell_0.5_μm_thick_by_direct_absorption_percent": 16.5}, "ground_state": {"method": "r²SCAN+rVV10", "program": "dft", "energy_above_hull_meV_per_atom": 0, "magnetic_order": "none"}, "notes_on_the_results": {"notes": ["Every transition is moved up by 0.73 eV, which makes the least direct gap 2.24 eV, as in HSE06. The band gap in HSE06 is 2.21 eV, and without phonons nothing is absorbed between the two.", "The transition across r²SCAN+rVV10's least direct gap, at the zone-boundary point k = (0.5, 0.5, 0), is weak: its Kane energy 2|p|²/m is 0.16 eV, as a mean over polarisations (0.25 across c and 0.00 along c). That is summed over the 2 transitions within about 0.03 eV of the lowest. The first transition at that point whose mean Kane energy is 1 eV or more lies 2.19 eV higher.", "The polarisations' onsets lie close together: their spread, from where one reaches 1 per μm to where all do, is 0.04 eV.", "Up to 9 eV, the mean ε₂, smoothed by 0.1 eV, has peaks of 2.8 at 2.6 eV, 5.5 at 3.5 eV, 6.2 at 4.6 eV and 6.4 at 7.3 eV.", "The mean index rises by 0.1646 from 656 to 486 nm, for an Abbe number of 10.1, which doesn't count, since the crystal absorbs at or near those wavelengths.", "Sunlight (AM1.5G) offers 10.5 mA/cm² above the band gap of 2.21 eV, of which a film 500 nm thick on a mirror, with no reflection at its front, absorbs 9.4. With only the radiative loss of a perfect absorber with that gap, a film's efficiency would be 16.5%.", "Local fields, which are strong in a molecule or a molecular ion, would lower the index most along its bonds, and can halve the birefringence. If p, d or f levels of Pa form a band edge, spin–orbit coupling mixes them, which can brighten a weak or forbidden transition, though not one that parity forbids. r²SCAN+rVV10 misplaces the f levels of Pa, so the transitions from or to them are unreliable.", "Spin–orbit coupling, which is left out, narrows the least direct gap by 0.15 eV, and may move the onsets by as much. The absorption at 589 nm could then be much stronger."]}, "run_times": {"this_property": ["HSE06 single point with band energies (12 atoms, 45 k-points, bands at 4 k-points): 3.6 min on 16 vCPUs (Intel Xeon).", "r²SCAN+rVV10 single point with independent-particle optics (12 atoms, 75 k-points, 165 bands, k·p interpolation between the k-points): 1.7 min on 4 vCPUs (Intel Xeon).", "r²SCAN+rVV10 single point with independent-particle optics (12 atoms, 75 k-points, 1 k-point for the optics, 36 empty bands): 76 s on 4 vCPUs (Intel Xeon).", "Together these used 69 vCPU-minutes."]}}